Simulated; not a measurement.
{"formula": "MgRhGe2", "space_group": "Cmcm", "property": "Bader charges", "method": {"name": "r²SCAN, with Bader's analysis of the density", "program": "our DFT code", "known_error": "In our tests on over 100 crystals, our DFT code's and VASP's mean charges of an element differed by 0.01 e in the median, and by about 0.3 e at most, in perchlorates, where our DFT code's match a calculation with all the electrons."}, "notes": ["A Bader charge is not an oxidation state: in a salt it's usually smaller, and in an alloy it also counts how the atoms share the space.", "Our own script averages the atoms' charges, and gives any maximum of the density on a bond between two like atoms of a non-metal or metalloid to those atoms.", "Electrons between the atoms, as in an electride, count as an atom's unless the density has a maximum there."], "structure": {"cell": {"a": 3.789, "b": 9.224, "c": 7.572}, "sites": [["Mg", "4c", 0, 0.0702, 0.25], ["Rh", "4c", 0, 0.7861, 0.25], ["Ge", "8f", 0, 0.3582, 0.0415]], "relaxed_in": "r²SCAN", "starting_structure": "a calculated one from the Alexandria database"}, "values": {"mean_charges_e": {"Mg": 1.6, "Rh": -1.26, "Ge": -0.17}, "mean_basin_volumes_Å3": {"Mg": 6.2, "Rh": 21.7, "Ge": 19.1}}, "ground_state": {"method": "r²SCAN", "program": "our DFT code", "energy_above_hull_meV_per_atom": 43, "magnetic_order": "none"}, "run_times": {"this_property": ["Our DFT code, r²SCAN single point with Bader charges (8 atoms, 800 k-points): 35 s on 4 vCPUs (AMD EPYC)."]}}